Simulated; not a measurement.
{"formula": "BaP2TeS8", "space_group": "R-3", "property": "band gap", "method": {"name": "HSE06, without phonons or spin–orbit coupling, but for the values that name the coupling", "program": "dft", "known_error": "In our tests on 150 semiconductors to which it gave 1 to 4 eV, HSE06 missed the measured gap by 0.3 eV on average, and was up to about 1 eV too narrow in ionic ones."}, "notes": ["HSE06's band edges were sought on its k-mesh, at points where the ground state's bands lie at or near their edges, and where its own levels pointed to a narrower gap. So a place that symmetry doesn't fix is usually taken from those bands, and is only rough.", "The change that spin–orbit coupling makes to the gap is from HSE06 made self-consistent with it.", "In our tests on 16 gaps under 4 eV, HSE06 with the coupling was 0.2 eV narrower than measured on average, and it can be 1 eV narrower in an ionic crystal.", "Coordinates of k are in the reciprocal axes of the conventional cell."], "values": {"band_gap_eV": 1.9, "gap_type": "indirect", "valence_top_at": "near k = (0.35, −0.31, 0.71)", "conduction_bottom_at": "near k = (0.52, −0.43, 0.42)", "least_direct_gap_eV": 1.98, "least_direct_gap_at": "zone-boundary point k = (0, 0.5, 1)", "band_gap_with_spin_orbit_eV": 1.71, "least_direct_gap_with_spin_orbit_eV": 1.87}, "structure": {"cell": {"a": 6.047, "c": 26.952}, "sites": [["Ba", "3a", 0, 0, 0], ["P", "6c", 0, 0, 0.2498], ["Te", "3b", 0, 0, 0.5], ["S", "6c", 0, 0, 0.3238], ["S", "18f", 0.0059, 0.3626, 0.5597]], "relaxed_in": "r²SCAN", "starting_structure": "a calculated one from the Alexandria database"}, "ground_state": {"method": "r²SCAN", "program": "dft", "energy_above_hull_meV_per_atom": 85, "band_gap_eV": 1.47, "band_gap_with_spin_orbit_eV": 1.31, "magnetic_order": "none"}, "notes_on_the_results": {"notes": ["At their nearest, the two edges' k-points lie 0.19 Å⁻¹ apart."]}, "run_times": {"this_property": ["HSE06 single point with band energies, 2 runs (12 atoms): 15 s (16 k-points, bands at 4 k-points) and 20 s (49 k-points, bands at 5 k-points) on 16 vCPUs (AMD EPYC).", "HSE06+SOC single point with band energies (12 atoms, 16 k-points, bands at 4 k-points): 75 s on 16 vCPUs (AMD EPYC).", "Together these used 29 vCPU-minutes."]}}